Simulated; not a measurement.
{"formula": "CuSbS3", "space_group": "R-3", "property": "point defect", "of": {"defect": "interstitial H"}, "method": {"name": "HSE06 supercell at one k-point, with the atoms held where r²SCAN+rVV10 left them after a search in PBEsol, and corrected for its size", "program": "VASP 6.6.1, with our DFT code for the band gap and the permittivities, and pydefect 0.10.1 for the correction", "known_error": "Hydrogen's levels were 0.09 eV from measured ones on average in eight semiconductors."}, "notes": ["Charges from +1 to −1 were calculated, in a supercell of 60 atoms whose images lie 11.3 Å apart. There, at one mean-value k-point, away from Γ, VASP relaxed eleven defect structures with PBEsol, and then, with r²SCAN+rVV10, the best at each charge that the defect held. A relaxation stops, often at its first step in the second functional, once it is predicted to gain under 4 meV more in the first or 8 meV in the second, and that gain is counted. One that runs out of steps may have up to 50 meV left. The size correction (after Kumagai and Oba) uses a static permittivity of 7.3 to 18.4 by axis, from our DFT code's perturbation theory with r²SCAN. That functional gives this crystal a direct gap of only 0.34 eV, so the permittivity is a rough one, from a coarse k-mesh that avoids the points of high symmetry.", "Only its likeliest places were calculated, so a lower one may have been missed. Only the nearest neighbours are listed, so longer bonds may be left out.", "The remaining notes are on the crystal's structure and ground state.", "r²SCAN+rVV10 puts Cu's and Ag's filled d levels too high, so such a compound's gap is typically 0.6 to 1.1 eV too narrow, and can close."], "caution": "Some of these results are doubtful; see the notes after them.", "values": {"host_band_gap_eV": 0.87, "stable_charges": [1, 0], "further_charges_may_be_stable": true, "transition_levels": [{"charges": "+1/0", "above_valence_band_eV": null, "below_conduction_band_eV": null}]}, "structure": {"cell": {"a": 6.282, "c": 18.16}, "sites": [["Cu", "6c", 0, 0, 0.0752], ["Sb", "6c", 0, 0, 0.3345], ["S", "18f", 0.0033, 0.3522, 0.9168]], "relaxed_in": "r²SCAN+rVV10", "starting_structure": "a calculated one from the Alexandria database"}, "ground_state": {"method": "r²SCAN+rVV10", "program": "our DFT code", "energy_above_hull_meV_per_atom": 38, "magnetic_order": "none"}, "notes_on_the_results": {"notes": ["VASP then ran HSE06 on two of the defect's structures and on the perfect cell, with the atoms held. Those are the states that were stable in r²SCAN or might become so, and the hybrid hasn't tested any other charge. The valence-band top is the perfect cell's highest level, moved by r²SCAN's step from its k-point to the true top, and the gap of 0.9 eV is HSE06's by our DFT code. These values leave out spin–orbit coupling, which narrows the ground state's gap by 0.02 eV.", "As the Fermi level rises through the gap, the defect's charge goes from +1 to 0. (+1/0) isn't settled: at a charge of 0, not every starting structure settled in the search for a distortion that traps its electron. It isn't known whether the defect can turn negative.", "Counting from the valence-band top, the study from r²SCAN+rVV10's energies, in the same gap, has (+1/0) not settled.", "At a charge of +1, it has 1 S at 1.35 Å.", "In HSE06 some of the charge is in a band at a charge of 0, so that state is left out.", "These further numbers aren't settled. A state at a charge of 0 isn't counted, since some of the charge is in a band. If it is counted, then by HSE06's own states, at +1 and 0, (+1/0) lies 0.15 eV inside the conduction band. The energy of so spread an electron depends on the cell. At its one k-point, the perfect crystal's lowest empty level lies 0.27 eV above the conduction-band bottom, and the electron gains up to 0.11 eV by exchange with itself."]}, "run_times": {"this_property": ["Our DFT code, r²SCAN single point, 2 runs (10 atoms): 8 s (4×4×4 k-mesh) and 12 s (200 k-points) on 4 vCPUs (AMD EPYC).", "Our DFT code, r²SCAN single point with band energies (10 atoms, 100 k-points, bands at 112 k-points): 9 s on 16 vCPUs (AMD EPYC).", "Our DFT code, r²SCAN single point with band energies (10 atoms, 100 k-points, bands at 13 k-points): 15 s on 4 vCPUs (AMD EPYC).", "Our DFT code, HSE06 single point with band energies (10 atoms, 81 k-points, bands at 2 k-points): 77 s on 16 vCPUs (AMD EPYC).", "Our DFT code, HSE06 single point (10 atoms, 81 k-points): 57 s on 16 vCPUs (AMD EPYC).", "Our DFT code, r²SCAN single point with band energies (10 atoms, 98 k-points, bands at 4 k-points): 6 s on 4 vCPUs (AMD EPYC).", "Our DFT code, r²SCAN DFPT permittivity and Born charges with their ground state (10 atoms, 50 k-points): 2.4 min on 16 vCPUs (AMD EPYC).", "Our DFT code, r²SCAN DFPT Γ-point phonons with their ground state (10 atoms, 50 k-points): 8.3 min on 16 vCPUs (AMD EPYC).", "pydefect, finite-size charge corrections, 12 runs: 2 to 3 s each on 4 vCPUs (AMD EPYC), summing to 27 s.", "Its runs, timed or not, include those on the perfect crystal, and the semilocal search for the defect's structures."]}}